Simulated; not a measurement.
{"formula": "Nb2MoCo", "space_group": "P4/mmm", "property": "electric field gradients and quadrupole couplings", "method": {"name": "r²SCAN", "program": "dft", "known_error": "In our tests on 74 crystals, none a known magnet or with a U, 83 quadrupole couplings lay typically 10% from the measured ones, but small ones can be far off, and in four salts with nearly degenerate d orbitals Fe's Mössbauer splittings were mostly 1.6 to 3 times too large."}, "notes": ["The gradients are for atoms at rest. Vzz is the tensor's principal value of largest size. A coupling is the size of eQVzz/h, for the isotope's tabulated quadrupole moment Q (Stone, IAEA, INDC(NDS)-0833, 2021).", "The gradients are those of the magnetic state, whose order, uneven filling of the orbitals or slight distortion can give a site a gradient or an asymmetry that the structure's symmetry forbids. Where it makes a site's atoms differ, the largest is given. An NQR line leaves out the hyperfine field of that order, which would split it.", "The remaining notes are on the crystal's structure and ground state.", "r²SCAN puts the magnetic metals Cr, Fe and Co too low in energy beside many of their compounds, so one that has been made can seem unstable, most of all where that element is among its competing phases.", "r²SCAN can give a metal moments that are too large, or that the real one lacks, and can choose the wrong order."], "caution": "Some of these results are doubtful; see the notes after them.", "values": {"sites": {"Nb": {"Vzz_1e21_V_per_m2": 2.59, "asymmetry": 0.16, "Vzz_axis": "at right angles to c", "isotope": "93Nb", "quadrupole_coupling_size_MHz": 20.1, "highest_NQR_line_MHz": 3.34}, "Mo": {"Vzz_1e21_V_per_m2": -4.94, "asymmetry": 0.0, "isotope": "95Mo", "quadrupole_coupling_size_MHz": 2.63, "highest_NQR_line_MHz": 0.789}, "Co": {"Vzz_1e21_V_per_m2": 1.78, "asymmetry": 0.0, "isotope": "59Co", "quadrupole_coupling_size_MHz": 18.1, "highest_NQR_line_MHz": 3.88}}}, "structure": {"cell": {"a": 4.443, "c": 3.182}, "sites": [["Nb", "2e", 0, 0.5, 0.5], ["Mo", "1a", 0, 0, 0], ["Co", "1c", 0.5, 0.5, 0]], "relaxed_in": "r²SCAN", "starting_structure": "a calculated one from the Alexandria database"}, "ground_state": {"method": "r²SCAN", "program": "dft", "energy_above_hull_meV_per_atom": 29, "magnetic_order": "ferromagnetic"}, "notes_on_the_results": {"notes": ["By Löwdin's projections, Nb's d orbitals hold 4.33 electrons, and dxy + dx²−y² − (dxz + dyz)/2 − dz² is +0.08, with z along the axis of Vzz. These counts move charge from anions to cations, so they compare only between sites with like neighbours, and to about 0.03 electron. A positive imbalance makes Vzz more positive, but uneven p orbitals, which aren't counted, often outweigh it.", "At Mo and Co, a coarser mesh of k-points may change the gradient by up to a quarter, or by 0.04 × 10²¹ V/m² where it is small."]}, "run_times": {"this_property": ["r²SCAN single point with electric field gradients, 2 runs (4 atoms, spin-polarised): 33 s (6,084 k-points) and 81 s (15,552 k-points) on 16 vCPUs (Intel Xeon).", "r²SCAN single point (4 atoms, 3,328 k-points, spin-polarised): 80 s on 4 vCPUs (Intel Xeon).", "Together these used 36 vCPU-minutes."]}}